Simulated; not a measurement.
{"formula": "La4Pd5Cu2", "space_group": "P2/m", "property": "plasma frequency and Fermi velocity", "method": {"name": "r²SCAN", "program": "The DFT code and BoltzTraP2 26.3.1", "known_error": "In our tests on 28 metals, its plasma frequencies missed the measured ones by 13% in the median and were mostly too high, most of all in the magnets Fe and FeSn, at 1.7 and 2.6 times the measured."}, "notes": ["BoltzTraP2 interpolated the bands from 1679 irreducible k-points. The sums over the Fermi surface are at 300 K, without spin–orbit coupling. The plasma frequency is Drude's, unscreened. All electrons are taken to have one mean free path λ, which isn't calculated. Correlations that make electrons heavier are left out."], "values": {"plasma_frequency_eV": 2.84, "rms_fermi_velocity_1e5_m_per_s": 3.66, "resistivity_times_mean_free_path_1e-16_ohm_m2": 24.5, "lowest_plasma_frequency_eV": 2.73, "highest_plasma_frequency_eV": 2.92, "resistivity_times_mean_free_path_along_best_axis_1e-16_ohm_m2": 22.0, "resistivity_times_mean_free_path_along_worst_axis_1e-16_ohm_m2": 27.1}, "structure": {"cell": {"a": 7.229, "b": 4.025, "c": 8.387, "beta": 90.58}, "sites": [["La", "2m", 0.238, 0, 0.6236], ["La", "2m", 0.2624, 0, 0.1229], ["Pd", "1b", 0, 0.5, 0], ["Pd", "2n", 0.0613, 0.5, 0.337], ["Pd", "2n", 0.365, 0.5, 0.8687], ["Cu", "2n", 0.4179, 0.5, 0.3753]], "relaxed_in": "r²SCAN", "starting_structure": "a calculated one from the Alexandria database"}, "ground_state": {"method": "r²SCAN", "program": "dft", "energy_above_hull_meV_per_atom": 20, "magnetic_order": "none"}, "notes_on_the_results": {"notes": ["The plasma frequency is 2.92 eV along b, 2.86 at 22° from [101] and 2.73 at 14° from [10−1], with a root mean square of 2.84. On their own k-mesh, these sums have 0.51 states per eV and atom at the Fermi level.", "The resistivity times λ is 22.0 × 10⁻¹⁶ Ω m² at 22° from the normal to the bc plane, 25.0 at 18° from [10−1] and 27.1 along b, with a harmonic mean of 24.5."]}, "run_times": {"this_property": ["r²SCAN single point with band energies, 8 runs (11 atoms, 192 k-points): from 14 s (bands at 91 k-points) to 44 s (bands at 840 k-points) on 16 vCPUs (AMD EPYC), summing to 3.8 min.", "BoltzTraP2, band interpolation and Boltzmann transport, 4 runs (11 atoms, 7 bands): from 3 s (91 irreducible k-points) to 13 s (1,679 irreducible k-points) on 4 vCPUs (AMD EPYC), summing to 23 s.", "Together these used 63 vCPU-minutes."]}}